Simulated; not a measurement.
{"formula": "CaCoF5", "space_group": "Cm", "property": "magnetic ground state among collinear orders", "method": {"name": "r²SCAN+U (U = 2.3 eV on Co)", "program": "dft", "known_error": "On oxides and halides with a U in our tests, it told rightly whether a magnet has a net moment or is an antiferromagnet in 158 of 184, missed measured ordered moments by 0.3 μB on average, and gave an order to 10 of 11 that really have none. Its competing phases and elements may have used any of our builds. Put on one zero, their energies agreed within 0.13 meV per atom in nine of ten, but about one magnetic run in fifty ended in another state."}, "notes": ["The moments are spins alone, and a site's is that within a sphere whose radius is about 0.4 of its atom's shortest bond.", "A label such as F1 counts that element's sites, in the structure's order.", "In our tests on five chlorides and bromides, the gap in r²SCAN with a U was up to 1.5 eV too narrow. We have tested no fluoride, whose gap may be several eV too narrow."], "caution": "Some of these results are doubtful; see the notes after them.", "structure": {"cell": {"a": 9.187, "b": 3.872, "c": 5.241, "beta": 91.37}, "sites": [["Ca", "2a", 0, 0, 0], ["Co", "2a", 0.3228, 0, 0.5355], ["F", "2a", 0.1539, 0, 0.353], ["F", "2a", 0.2233, 0, 0.8527], ["F", "2a", 0.4374, 0, 0.2284], ["F", "2a", 0.4961, 0, 0.7427], ["F", "2a", 0.8455, 0, 0.5594]], "relaxed_in": "r²SCAN+U (U = 2.3 eV on Co)", "starting_structure": "a calculated one from the Open Quantum Materials Database"}, "values": {"magnetic_order": "antiferromagnetic", "kind_of_order_is_decided_in_this_method": true, "net_moment_μB_per_formula_unit": 0.0, "site_moments_μB": {"Co": [3.08, -3.08], "F1": [0.18, -0.18], "F2": [0.09, -0.09], "F3": [0.08, -0.08], "F4": [0.11, -0.11]}, "list_of_orders": [{"order": "the ground state's order (spins opposed in all of the Co–Co pairs at 3.89 Å, half at 4.98 Å and all at 5.24 Å)", "energy_meV_per_magnetic_atom": -63}, {"order": "spins opposed in all of the Co–Co pairs at 3.89 Å, half at 4.98 Å and none at 5.24 Å", "energy_meV_per_magnetic_atom": -62}, {"order": "spins opposed in half of the Co–Co pairs at 3.89 Å, 3/4 at 4.98 Å and all at 5.24 Å", "energy_meV_per_magnetic_atom": -33}, {"order": "spins opposed in none of the Co–Co pairs at 3.89 Å, none at 4.98 Å and all at 5.24 Å", "energy_meV_per_magnetic_atom": -1.5}, {"order": "parallel spins", "energy_meV_per_magnetic_atom": 0}]}, "ground_state": {"method": "r²SCAN+U", "program": "dft", "energy_above_hull_meV_per_atom": 55}, "notes_on_the_results": {"notes": ["By their coarse meshes of k-points, the list's energies can be several meV off.", "The crystal lies 55 meV per atom above another structure of this formula, one from OQMD in space group C2/c.", "Spins are opposed in all of the Co–Co pairs at 3.87 Å and in half at 4.98 Å. The spins form alternating (1 1 −1) layers, 3.0 Å apart. The pairs that F bridges at over 140° are Co–F–Co at 3.87 Å (166°), all opposed.", "This is the lowest state found from eight collinear starts. The list's distances and energies, per Co, are from rougher runs with fewer k-points, on the structure relaxed from parallel spins. With the two compared states relaxed and with the full k-points, this state lies 65 meV per Co below parallel spins. The list leaves out further states, from −1.4 up.", "The electrons with a U may settle in several states, and this is the lowest that a search found in this cell."]}}